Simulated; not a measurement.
{"formula": "LaSeS", "space_group": "P4/nmm", "property": "band gap", "method": {"name": "HSE06, without phonons or spin–orbit coupling", "program": "dft", "known_error": "In our tests HSE06 closed several narrow gaps, of up to 0.3 eV, and an optical one of 0.75 eV. A zero can also be false where the real crystal has a lower symmetry."}, "notes": ["The calculation keeps the crystal's symmetry, so it could miss a gap that needs orbitals or charges to order, or atoms to pair."], "caution": "The crystal's structure or ground state is in some doubt; see the notes after the results.", "values": {"band_gap_eV": 0.0}, "structure": {"origin_choice": 2, "cell": {"a": 4.145, "c": 8.463}, "sites": [["La", "2c", 0.25, 0.25, 0.2855], ["Se", "2a", 0.75, 0.25, 0], ["S", "2c", 0.25, 0.25, 0.6341]], "relaxed_in": "r²SCAN", "starting_structure": "a calculated one from the Alexandria database"}, "ground_state": {"method": "r²SCAN", "program": "dft", "energy_above_hull_meV_per_atom": 32, "band_gap_eV": 0.0, "magnetic_order": "none"}, "notes_on_the_results": {"notes": ["The remaining notes are on the crystal's structure and ground state.", "The crystal lies 32 meV per atom above another structure of this formula, one from the Materials Project in space group P2_1/c."]}, "run_times": {"this_property": ["HSE06 single point with band energies (6 atoms, 128 k-points, bands at 3 k-points): 55 s on 16 vCPUs (AMD EPYC)."]}}